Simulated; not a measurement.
{"formula": "Rb4H2IBr", "space_group": "P2/m", "property": "band gap", "method": {"name": "HSE06, without phonons or spin–orbit coupling, but for the values that name the coupling", "program": "dft"}, "notes": ["The change that spin–orbit coupling makes to the gap is from HSE06 made self-consistent with it.", "Coordinates of k are in the reciprocal axes of the conventional cell."], "structure": {"cell": {"a": 7.996, "b": 4.617, "c": 8.12, "beta": 109.19}, "sites": [["Rb", "2m", 0.2747, 0, 0.7949], ["Rb", "2n", 0.2473, 0.5, 0.2129], ["H", "1a", 0, 0, 0], ["H", "1e", 0.5, 0.5, 0], ["I", "1f", 0, 0.5, 0.5], ["Br", "1g", 0.5, 0, 0.5]], "relaxed_in": "r²SCAN+rVV10", "starting_structure": "a calculated one from the Alexandria database"}, "values": {"band_gap_eV": 4.3, "gap_type": "indirect", "valence_top_at": "zone-boundary point k = (0.5, 0.5, 0)", "conduction_bottom_at": "zone-boundary point k = (0, 0, 0.5)", "least_direct_gap_eV": 4.39, "least_direct_gap_at": "zone-boundary point k = (0, 0, 0.5)", "band_gap_with_spin_orbit_eV": 4.3, "least_direct_gap_with_spin_orbit_eV": 4.38}, "ground_state": {"method": "r²SCAN+rVV10", "program": "dft", "energy_above_hull_meV_per_atom": 40, "band_gap_eV": 3.67, "band_gap_with_spin_orbit_eV": 3.67, "magnetic_order": "none"}, "notes_on_the_results": {"on_the_method": {"known_error": "In our tests on ten ionic halides to which it gave 4 to 6 eV, HSE06 was 1.1 to 2.6 eV narrower than the measured band gap."}}, "run_times": {"this_property": ["HSE06 single point with band energies, 2 runs (8 atoms): 5 s (16 k-points, bands at 1 k-point) and 10 s (18 k-points, bands at 2 k-points) on 16 vCPUs.", "HSE06+SOC single point with band energies (8 atoms, 18 k-points, bands at 2 k-points): 71 s on 16 vCPUs (Intel Xeon).", "Together these used 23 vCPU-minutes."]}}